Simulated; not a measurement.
{"formula": "Zr2V4Fe3C3", "space_group": "C2/c", "property": "altermagnetism and spin splitting", "method": {"name": "r²SCAN", "program": "dft", "known_error": "Its classing of a given order agreed with a second analysis for all 137 antiferromagnets in our tests, so it is as sure as the calculated order and structure."}, "notes": ["The remaining notes are on the crystal's structure and ground state.", "r²SCAN puts the magnetic metals Cr, Fe and Co too low in energy beside many of their compounds, so one that has been made can seem unstable, most of all where that element is among its competing phases.", "r²SCAN can give a metal moments that are too large, or that the real one lacks, and can choose the wrong order."], "caution": "The crystal's structure or ground state is in some doubt; see the notes after the results.", "structure": {"cell": {"a": 8.932, "b": 5.153, "c": 13.237, "beta": 103.18}, "sites": [["Zr", "8f", 0.0418, 0.0819, 0.8807], ["V", "8f", 0.1101, 0.4093, 0.0816], ["V", "8f", 0.2266, 0.4193, 0.4185], ["Fe", "4e", 0, 0.4214, 0.25], ["Fe", "8f", 0.2527, 0.3371, 0.7498], ["C", "4c", 0.25, 0.25, 0], ["C", "8f", 0.0858, 0.257, 0.5]], "relaxed_in": "r²SCAN", "starting_structure": "a calculated one from the Open Quantum Materials Database"}, "values": {"is_altermagnet": false, "largest_spin_moment_within_a_sphere_μB": 2.66, "best_other_order_less_best_altermagnet_meV_per_magnetic_atom": -252}, "ground_state": {"method": "r²SCAN", "program": "dft", "energy_above_hull_meV_per_atom": 48, "magnetic_order": "antiferromagnetic", "kind_of_order_is_decided_in_this_method": false}, "notes_on_the_results": {"notes": ["In the calculated order, spins are parallel out to 5.15 Å, and opposed in all of the Fe1–Fe2 pairs at 6.50 Å and in all of the Fe2–Fe2 pairs at 6.66 Å. An element's sites are numbered as they come in the structure. The real crystal's pattern can be another.", "It isn't an altermagnet, since an inversion takes one spin's atoms to the other's, which makes the two spins' bands the same at every k-point. Of the orders that were searched, the best altermagnet lies 252 meV per Fe higher. That compares the best order of each sort on the structure and k-points of the search's rougher runs, and so leaves out what each gains by relaxing.", "The remaining notes are on the crystal's structure and ground state.", "The magnetic order is undecided, since the lowest states are too close to rank with confidence."]}}